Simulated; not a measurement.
{"formula": "Na3MoCl6", "space_group": "P-31c", "property": "band gap", "method": {"name": "HSE06, without phonons or spin–orbit coupling", "program": "dft", "known_error": "In our one test on a magnet of a 4d or 5d metal HSE06's gap was about 2 eV wider than the measured one, and in 44 magnetic insulators of 3d metals it missed by 0.7 eV on average."}, "notes": ["The least direct gap is taken within one spin.", "HSE06's band edges were sought on its k-mesh, at points where the ground state's bands lie at or near their edges, and where its own levels pointed to a narrower gap. So a place that symmetry doesn't fix is usually taken from those bands, and is only rough.", "Excitations within a partly filled d shell can absorb light far below this gap.", "An atomic sphere holds only a third to three quarters of a 4d or 5d ion's spin.", "Coordinates of k are in the reciprocal axes of the conventional cell.", "The remaining notes are on the crystal's structure and ground state.", "r²SCAN+U+rVV10 can choose the wrong magnetic order, or give one to a crystal that really has none."], "caution": "The crystal's structure or ground state is in some doubt; see the notes after the results.", "values": {"band_gap_eV": 3.78, "gap_type": "between opposite spins", "valence_top_at": "near k = (0.44, −0.2, 0.26)", "conduction_bottom_at": "Γ", "least_direct_gap_eV": 4.06, "least_direct_gap_at": "near k = (0.48, −0.22, 0.3)", "sizes_of_the_largest_moments_within_atomic_spheres_μB": {"Mo": 2.13}}, "structure": {"cell": {"a": 6.79, "c": 12.215}, "sites": [["Na", "2a", 0, 0, 0.25], ["Na", "4f", "1/3", "2/3", 0.5377], ["Mo", "2c", "1/3", "2/3", 0.25], ["Cl", "12i", 0.0464, 0.3658, 0.1298]], "relaxed_in": "r²SCAN+U+rVV10 (U = 2.7 eV on Mo)", "starting_structure": "a measured one from the Crystallography Open Database"}, "ground_state": {"method": "r²SCAN+U+rVV10", "program": "dft", "energy_above_hull_meV_per_atom": 0, "band_gap_eV": 3.89, "magnetic_order": "ferromagnetic", "kind_of_order_is_decided_in_this_method": false}, "notes_on_the_results": {"notes": ["The valence top is in the majority spin, and the conduction bottom in the other.", "The remaining notes are on the crystal's structure and ground state.", "The magnetic order is undecided, since the lowest states are too close to rank with confidence.", "The gap depends on the order: in r²SCAN+U+rVV10 and on the same k-points, another state, with opposed spins and no net moment, has a gap that is 0.19 eV wider.", "The gap in r²SCAN+U+rVV10 may be too narrow, but a U on Mo or W can also open a gap in a crystal that is really a metal."]}, "run_times": {"this_property": ["HSE06 single point with band energies (20 atoms, 12 k-points, bands at 4 k-points, spin-polarised): 55 s on 16 vCPUs (AMD EPYC).", "PBEsol+U single point (20 atoms, 12 k-points, spin-polarised): 10 s on 4 vCPUs (AMD EPYC).", "HSE06 single point (20 atoms, 12 k-points, spin-polarised): 90 s on 16 vCPUs (AMD EPYC).", "Together these used 39 vCPU-minutes."]}}